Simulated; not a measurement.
{"formula": "HgAs", "space_group": "R-3m", "property": "effective masses", "method": {"name": "r²SCAN+rVV10 without spin–orbit coupling or phonons, as the bare bands' conductivity masses, averaged over each edge's carriers at 300 K", "program": "The DFT code and BoltzTraP2 26.3.1", "known_error": "In our tests against HSE06 with spin–orbit coupling, r²SCAN's mean masses were 8% off for the electrons of 12 semiconductors and 13% off for the holes of nine, which were mostly too light."}, "notes": ["A carrier's mass is the harmonic mean over directions.", "The distance to the next band is the least at one k-point, among the states within 0.1 eV of the edge.", "Spin–orbit coupling on its heavy atoms can change the masses markedly.", "Coordinates of k are in the reciprocal axes of the conventional cell.", "The remaining notes are on the crystal's structure and ground state.", "With spin–orbit coupling a gap in r²SCAN+rVV10 is usually too narrow, so it needn't be nearer the real one than the gap without."], "caution": "The crystal's structure or ground state is in some doubt; see the notes after the results.", "values": {"electron_mass_mₑ": 0.17, "electron_masses_by_direction_mₑ": {"in the ab plane": 0.14, "along c": 0.24}, "electron_density_of_states_mass_mₑ": 0.61, "effective_density_of_conduction_states_at_300_K_per_cm3": 1.2e+19, "conduction_bottom_at": "near k = (0.47, 0, 1.49)", "distance_to_the_next_conduction_band_eV": 1.18, "hole_mass_mₑ": 0.24, "hole_masses_by_direction_mₑ": {"in the ab plane": 4.0, "along c": 0.082}, "hole_density_of_states_mass_mₑ": 1.6, "effective_density_of_valence_states_at_300_K_per_cm3": 5e+19, "valence_top_at": "zone-boundary point k = (0, 0, 1.5)", "distance_to_the_next_valence_band_eV": 0.56}, "structure": {"cell": {"a": 3.525, "c": 30.062}, "sites": [["Hg", "6c", 0, 0, 0.2109], ["As", "6c", 0, 0, 0.3565]], "relaxed_in": "r²SCAN+rVV10", "starting_structure": "a calculated one from the Alexandria database"}, "ground_state": {"method": "r²SCAN+rVV10", "program": "dft", "energy_above_hull_meV_per_atom": 35, "magnetic_order": "none"}, "notes_on_the_results": {"notes": ["The remaining notes are on the crystal's structure and ground state.", "In r²SCAN+rVV10, a gap as narrow as this crystal's is often half the real one, or less."]}, "run_times": {"this_property": ["r²SCAN+rVV10 single point with band energies, 5 runs (4 atoms, 196 k-points): from 5 s (bands at 72 k-points) to 23 s (bands at 253 k-points) on 4 vCPUs, summing to 65 s.", "BoltzTraP2, band interpolation and Boltzmann transport (4 atoms, 2 bands, 567 irreducible k-points): 7 s on 4 vCPUs (AMD EPYC).", "Together these used 4.8 vCPU-minutes."]}}